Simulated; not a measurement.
{"film": "amorphous In–Ga–Zn oxide (In:Ga:Zn = 2:1:1)", "defect": "one added O", "series": "Added O atoms in amorphous In–Ga–Zn oxide (In:Ga:Zn = 2:1:1), from site to site", "method": "Plane-wave PAW DFT in our DFT code, at the one k-point (¼, ¼, ¼) and at the film's own fixed lattice. r²SCAN found the structures, with the middle of a smooth cutoff at 330 eV in the searches and then at 540 eV. HSE06, DD-PBE0 and HISS are single points at those structures, at 510 eV. DD-PBE0 has 1/ε∞ = 0.267 of exact exchange, by the film's calculated ε∞, and HISS is a double range-separated hybrid. An even number of electrons was relaxed without spin, and then tested for a lower magnetic state in r²SCAN, but in the hybrids only at a peroxide's saddles with a narrow gap. \"HSE06, relaxed\" is no single point, but has each structure converged again in HSE06. At each charge DFT relaxed starting structures about the site. Where a first round of those gave a form of the wanted sort, with an even number of electrons, a learned potential proposed more. The lowest form of that sort was taken, which needn't be the lowest in the cell. Where hops were searched, it then settled, step by step, into any lower minimum that it reaches with its charge kept, either over less than 0.2 eV or, if that minimum is no hop away, by a way no higher than its lowest hop. The film wasn't annealed about it. At −2 the added O is an oxide ion like the rest, and is taken to be the one that is left over when all O are matched to the perfect film's sites by the least movement. At 0 two O are bonded, as a peroxide. The first starts lay within about 3.5 Å of the chosen O, and were followed wherever they relaxed to. The charge −1, which has one hole within 4.2 Å of the added O, was searched from their forms. A single hole counts as trapped if two atoms have at least 0.45 of its spin in r²SCAN, by Hirshfeld's moments. r²SCAN tends to spread a hole, and to distort the film too little about it. It may find none where a hybrid would, and the hybrids' single points may bind one too weakly. That, or a missed form, would make the correlation energy U too low. So a hole was also relaxed in HSE06 directly, with the metals pushed back from one O near the defect, and the spin set there. It began from r²SCAN's lowest minimum, or from the form with no hole, and r²SCAN's starts may include its result. In \"HSE06, relaxed\", levels and comparisons between sites take the lower of the two forms, unless that hole went over 4.2 Å away. Where it's over 0.1 eV the lower, those comparisons leave out the other methods' values that involve this charge, as a film's means always do. They leave out those values in every method where HSE06's hole didn't stay at the defect, and r²SCAN's lies over 0.2 eV above one that spread or went elsewhere. A formation energy has the Fermi level at the same method's conduction edge, counts O from ½O₂ at rest, and has Kumagai and Oba's correction for a charge's images. A level (q/q′) is the Fermi level at which those charges' lowest forms tie. Unless they say otherwise, levels are counted from the same method's conduction edge in the perfect cell, with its atoms at rest, so a positive one is in the band. The valence edge is that cell's highest filled level, and a level under it means that the holes would rather be in the band. Two charges' forms may lie at different places, and what is calculated from both then includes the energy of that move. The edges are from a 2×2×2 mesh through Γ. Electrons that spread over more than a quarter of the atoms are the band's, and give no value. Atoms' charges and spins, lengths and harmonic wavenumbers are r²SCAN's, the last with all but the defect's own atoms held. A free energy adds the ideal gases, those atoms' modes and an O₂'s spin states, less the chosen O's three modes for each O of the film that those atoms include or replace, and no other change in the film's vibrations or edges. To see whether the glass itself had relaxed, each of r²SCAN's forms was undone and relaxed, which can miss a gain. A form one hop away wasn't, and may include one. It's the end of a hop that was recorded, and others may end lower. In, Ga and Zn count as bonded to O, F or N within 2.65, 2.35 and 2.5 Å, and to Cl within 0.35 more. Two anions are bonded within 2.1 Å, or 2.3 with Cl. A metal's count of O leaves out an added O₂. Its bond to O is broken or made if it passes that length by 0.15 Å on both sides. Coordinates are in Å from the middle of the defect's anions, or from the O that has most of a lone hole, as are a form's distances to the chosen site and to other forms. The film's change leaves out any atom that is added or taken out, with its bonds.", "film's_making": "The film is modelled by 8 cubic, periodic and stoichiometric cells of 171 atoms, with no surface and no hydrogen of their own. A learned potential cooled each from a melt, at 10 K/ps from 1,900 to 700 K, at no pressure. r²SCAN relaxed the cells to zero pressure, though a cube keeps a shear stress of about 1 GPa, and aged them: it put a vacancy (neutral, and +2) or a proton at each O, or a hydride beside each metal atom, relaxed, undid that and relaxed again, and kept any form that was over 0.04 eV lower with no O–O or metal–metal bond. A wider search can still find lower ones. A sputtered or ALD film isn't made so, and its structure may differ.", "known_errors": "At 30 sites of ten such defects in three compositions, r²SCAN's search was repeated with up to twice the starts and other random shakes. Of their 55 forms, 51 kept their energy within 0.05 eV. The other four differed by 0.3 to 0.5 eV (20 to 35% of r²SCAN's mean gap), two each way, so a search can miss a lower form. In cells four times as large, relaxed again in r²SCAN at the lower cutoff and with no new search, 55 formation energies moved by 0.13 eV, and 39 levels by 0.12 (root mean squares; both about 9% of that gap). Those of charged added O, of two holes and of two trapped electrons moved by up to 0.5. At the same structures, 16 r²SCAN levels differed in VASP by 0.04 eV, and 47 formation energies by 0.08 (root mean squares; 3 and 6% of that gap). From each method's conduction edge, 27 two-electron levels of added O, and of N, F or Cl in an O's place, lay on average 0.60 eV higher in r²SCAN than in the RPA with G₀W₀'s edge, and 0.42 higher in HSE06 (20 and 14% of G₀W₀'s gap). DD-PBE0's and HISS's differed from the RPA's by 2 and 4% of it (root mean squares).", "lab_check": "No energy or level of this defect in an amorphous film was compared with a measurement, so those and their trends with composition are unchecked. We found no sound measured energy of a peroxide of In, Ga or Zn. In crystals, the enthalpies of making Li₂O₂, SrO₂ and BaO₂ from their metals' oxides and O₂ were compared with measured ones, at 298 K and with r²SCAN's harmonic modes. HSE06's were too high by 0.29 eV for each added O (a root mean square; 49% of their size), which misses our bar of 0.2 eV, DD-PBE0's by 49%, HISS's by 41% and r²SCAN's by 27%. HSE06's changes between metals were off by 17% of the measured changes, within our bar of 50%. HSE06's gap of amorphous InGaZnO₄ is 21% under measured ones, and DD-PBE0's and HISS's are 8 to 9% over.", "cell": {"atoms": "In36 Ga18 Zn18 O99", "side_Å": 12.94, "film's_density_g/cm³": 6.1}, "site": "cell 8, site 152, an O that was chosen at random, apart from its cell's others", "cell's_gap_eV": {"r²SCAN": 1.18, "HSE06": 2.25, "DD-PBE0": 3.1, "HISS": 3.16, "HSE06, relaxed": 2.33}, "calculated_static_permittivity_in_the_correction": 13.8, "charges": [{"charge": "0", "starting_structures": "48", "it_is": "a peroxide ion", "bonds": ["O–O at 1.473 Å"], "its_anions": [{"atom": "O", "its_metals_(and_how_many_O_each_has)": "In at 2.12 Å (6 O), In at 2.22 Å (6 O)", "Bader_charge_e": -0.72}, {"atom": "O", "its_metals_(and_how_many_O_each_has)": "Zn at 2.01 Å (4 O), In at 2.16 Å (6 O)", "Bader_charge_e": -0.7}], "from_the_chosen_site_Å": 3.31, "film's_change": {"furthest_move": "O by 0.65 Å", "move_over_0.5_Å": "1 O", "bonds_broken": "1 Zn–O"}, "atoms_within_3.5_Å_xyz": "O -0.68 -0.24 0.17; O 0.68 0.24 -0.17; Zn 0.77 0.71 -2.12; In 1.74 -1.62 0.12; In -1.79 1.41 0.90; O 0.34 -2.05 -1.74; In -1.33 -1.93 1.45; O -0.54 2.83 0.08; Ga 1.22 2.54 0.64; O -0.96 0.31 -2.85; O 1.81 1.57 2.05; O 2.00 -1.10 2.28; Ga 0.78 0.35 3.11; O 0.29 -3.15 0.75; O -0.79 1.51 2.89; O -2.85 -0.56 1.70; O -0.50 -1.03 3.22; O -3.15 1.20 -0.66; O 2.36 2.42 -0.80", "its_own_atoms'_wavenumbers_cm⁻¹": [902, 502, 428, 375, 330, 177], "formation_energy_eV": {"r²SCAN": 0.39, "HSE06": 0.56, "DD-PBE0": 0.55, "HISS": 0.46, "HSE06, relaxed": 0.55}, "to_add_for_a_free_energy_eV": {"against": "0.2 bar of O₂"}}, {"charge": "−1", "starting_structures": "15, of which 7 trapped their charge on other atoms", "its_anions": [{"atom": "O", "its_metals_(and_how_many_O_each_has)": "Ga at 1.82 Å (4 O), Zn at 2.04 Å (4 O), In at 2.13 Å (7 O)", "Bader_charge_e": -1.09, "spin": 0.38}], "atoms_with_at_least_0.1_of_the_hole's_spin": [{"atom": "O", "its_metals_(and_how_many_O_each_has)": "In at 2.11 Å (5 O), In at 2.18 Å (7 O), In at 2.20 Å (6 O)", "Bader_charge_e": -0.98, "spin": 0.52, "is_the_defect's_own_atom": false}, {"atom": "O", "its_metals_(and_how_many_O_each_has)": "Ga at 1.82 Å (4 O), Zn at 2.04 Å (4 O), In at 2.13 Å (7 O)", "Bader_charge_e": -1.09, "spin": 0.38, "from_the_first_Å": 2.21, "is_the_defect's_own_atom": true}], "from_the_chosen_site_Å": 6.88, "film's_change": {"furthest_move": "O by 1.07 Å", "move_over_0.5_Å": "1 O", "bonds_broken": "1 Ga–O and 1 Zn–O"}, "atoms_within_3.5_Å_xyz": "O 0.00 0.00 0.00; Ga -0.79 -1.60 -0.36; Zn -0.29 1.75 -1.00; In 0.12 0.97 1.89; O -1.84 0.77 0.96; O 2.27 1.28 0.64; O 1.10 1.18 -2.30; O -0.03 -2.03 -2.00; Zn 2.56 0.60 -1.18; O -0.36 -2.70 0.99; O -0.16 2.92 0.48; O -2.60 -1.31 -0.65; O 2.77 -1.19 -0.45; O -1.73 1.14 -2.31; In -0.15 -0.26 -3.34; O -0.88 -0.46 3.29", "formation_energy_eV": {"r²SCAN": 0.46, "HSE06": 0.63, "DD-PBE0": 0.24, "HISS": 0.06, "HSE06, relaxed": 0.6}, "of_which_the_images'_correction_in_r²SCAN_eV": 0.1, "the_hole_as_it_relaxed_in_HSE06_directly,_with_that_method's_lengths_and_spins": {"its_anions": [{"atom": "O", "its_metals_(and_how_many_O_each_has)": "Ga at 1.82 Å (4 O), Zn at 2.04 Å (4 O), In at 2.11 Å (7 O)", "spin": 0.39}], "atoms_with_at_least_0.1_of_the_hole's_spin": [{"atom": "O", "its_metals_(and_how_many_O_each_has)": "In at 2.11 Å (5 O), In at 2.19 Å (7 O), In at 2.19 Å (6 O)", "spin": 0.55, "is_the_defect's_own_atom": false}, {"atom": "O", "its_metals_(and_how_many_O_each_has)": "Ga at 1.82 Å (4 O), Zn at 2.04 Å (4 O), In at 2.11 Å (7 O)", "spin": 0.39, "from_the_first_Å": 2.17, "is_the_defect's_own_atom": true}], "from_the_chosen_site_Å": 6.85, "from_the_other_charges'_forms_Å": {"0": 4.8, "−2": 0.5}, "film's_change": {"furthest_move": "O by 1.04 Å", "move_over_0.5_Å": "1 O", "bonds_broken": "1 Ga–O and 1 Zn–O"}, "formation_energy_eV": {"HSE06, relaxed": 0.6}}}, {"charge": "−2", "starting_structures": "48", "it_is": "an oxide ion", "its_anions": [{"atom": "O", "its_metals_(and_how_many_O_each_has)": "Ga at 1.86 Å (5 O), Zn at 2.04 Å (4 O), In at 2.15 Å (6 O), Zn at 2.28 Å (5 O)", "Bader_charge_e": -1.29}], "from_the_chosen_site_Å": 7.29, "film's_change": {"furthest_move": "O by 0.86 Å", "move_over_0.5_Å": "2 O", "bonds_broken": "1 In–O and 1 Zn–O", "bonds_made": "1 In–O"}, "atoms_within_3.5_Å_xyz": "O 0.00 0.00 0.00; Ga -1.27 -1.34 -0.22; Zn -0.73 1.63 -0.99; In -0.54 0.90 1.88; Zn 1.94 0.45 -1.12; O -2.30 0.20 0.87; O 0.64 1.16 -2.35; O 2.34 -1.31 -0.42; O 2.31 1.39 0.54; O -0.51 -2.00 -1.91; O -0.71 2.77 0.53; O -0.89 -2.67 0.99; In 2.70 -0.54 1.55; O 1.24 0.13 2.95; O -2.18 1.08 -2.28; In -0.65 -0.31 -3.32", "its_own_atoms'_wavenumbers_cm⁻¹": [578, 487, 369], "highest_filled_Kohn–Sham_level,_where_it's_over_the_valence_edge_and_lies_at_the_defect,_from_the_conduction_edge_eV": {"HSE06": -1.73, "DD-PBE0": -2.58, "HISS": -2.64, "HSE06, relaxed": -1.8}, "formation_energy_eV": {"r²SCAN": 0.01, "HSE06": -0.12, "DD-PBE0": -0.88, "HISS": -1.12, "HSE06, relaxed": -0.19}, "of_which_the_images'_correction_in_r²SCAN_eV": 0.39, "to_add_for_a_free_energy_eV": {"against": "0.2 bar of O₂", "100 °C": 0.4}}], "between_the_charges'_forms_in_r²SCAN_Å": {"0 and −1": 4.8, "0 and −2": 5.1, "−1 and −2": 0.5}, "levels_from_the_conduction_edge_eV": {"(0/−2)": {"r²SCAN": -0.19, "HSE06": -0.34, "DD-PBE0": -0.71, "HISS": -0.79, "HSE06, relaxed": -0.37}, "(0/−1)": {"r²SCAN": 0.06, "HSE06": 0.07, "DD-PBE0": -0.31, "HISS": -0.41, "HSE06, relaxed": 0.05}, "(−1/−2)": {"r²SCAN": -0.45, "HSE06": -0.75, "DD-PBE0": -1.12, "HISS": -1.17, "HSE06, relaxed": -0.79}}, "those_levels_over_the_valence_edge_eV": {"(0/−2)": {"r²SCAN": 0.99, "HSE06": 1.91, "DD-PBE0": 2.39, "HISS": 2.37, "HSE06, relaxed": 1.96}, "(0/−1)": {"r²SCAN": 1.24, "HSE06": 2.32, "DD-PBE0": 2.8, "HISS": 2.75, "HSE06, relaxed": 2.38}, "(−1/−2)": {"r²SCAN": 0.73, "HSE06": 1.5, "DD-PBE0": 1.99, "HISS": 1.99, "HSE06, relaxed": 1.54}}, "correlation_energy_U,_the_second_electron's_level_less_the_first's_eV": {"r²SCAN": -0.51, "HSE06": -0.82, "DD-PBE0": -0.81, "HISS": -0.77, "HSE06, relaxed": -0.83}, "stablest_of_these_charges_at_the_conduction_edge,_before_any_hop": {"r²SCAN": "−2", "HSE06": "−2", "DD-PBE0": "−2", "HISS": "−2", "HSE06, relaxed": "−2"}, "those_methods_agree_on_it": true, "notes": ["At charge −2, this is the form into which it settled while its hops were searched, 0.09 eV under the first search's lowest in r²SCAN."], "note_on_the_runs": "A run of rough relaxations has up to four, with the time of all and the steps of the longest.", "run_times": ["rough r²SCAN relaxations of a search, in our DFT code, 47 runs (171 to 172 atoms): 100 to 1,899 s each on 4 vCPUs (AMD EPYC, Intel Xeon).", "relaxations with a learned potential, and not DFT, 2 runs (172 atoms): 7 s each on one shared H100.", "r²SCAN relaxation and single point, in our DFT code, 6 runs (171 to 172 atoms): 166 to 913 s each on 8 vCPUs (AMD EPYC, Intel Xeon).", "single points in HSE06, DD-PBE0, HISS, with the search for lower states, in our DFT code, 3 runs (172 atoms): 41 to 129 s each on one H100.", "HSE06 relaxation and single point, in our DFT code, 5 runs (172 atoms): 28 to 57 s each on one H100.", "r²SCAN force constants by finite differences, in our DFT code, 4 runs (171 to 172 atoms): 190 to 595 s each on 8 vCPUs (AMD EPYC, Intel Xeon).", "the molecule O₂ in each method, in our DFT code (2 atoms): 291 s on 8 vCPUs (AMD EPYC).", "single points in HSE06, DD-PBE0, HISS, with the search for lower states, in our DFT code, 2 runs (172 atoms): 721 to 3,382 s each on 16 vCPUs (AMD EPYC).", "HSE06 relaxation and single point, in our DFT code, 2 runs (172 atoms): 487 to 1,357 s each on 16 vCPUs (AMD EPYC).", "rough r²SCAN relaxations of a search, in our DFT code (171 atoms): 51 s on 8 vCPUs (AMD EPYC).", "single points in HSE06, DD-PBE0, HISS, with the search for lower states, in our DFT code (171 atoms): 50 s on one H200.", "HSE06 relaxation and single point, in our DFT code (171 atoms): 29 s on one H200.", "single points in r²SCAN, HSE06, DD-PBE0, HISS, with the search for lower states, in our DFT code (171 atoms): 142 s on one H100.", "single points in HSE06, with the search for lower states, in our DFT code (171 atoms): 44 s on one H200."]}